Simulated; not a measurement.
{"formula": "Mg4PdPt2Ag", "space_group": "R-3m", "property": "relaxed structure and formation energy", "method": {"name": "r²SCAN", "program": "our DFT code", "known_error": "On alloys and other crystals with few anions or none in our tests, it missed measured formation enthalpies by 0.05 eV per atom and volumes by 1.5% on average. Its competing phases and elements may have used any of our builds. Put on one zero, their energies agreed within 0.13 meV per atom in nine of ten, but about one magnetic run in fifty ended in another state."}, "notes": ["A learned potential took the relaxation's first steps, and DFT finished it. No distortion of lower symmetry was looked for, except any that an order of spins or orbitals brings, so the crystal may be unstable against one.", "The values with spin–orbit coupling rest on a further run, with no atom moved. All the others leave it out. In our tests on six compounds, our DFT code and VASP differed by 0.01 eV per atom on average in the coupling's effect on the formation energy.", "The hull is built from a list of measured and predicted phases of these elements, in the same method. Most of those were relaxed by a learned potential and then loosely by DFT, which in a few left the potential's cell as it was.", "In our tests the cohesive energies of 22 transition metals missed by 0.4 eV per atom on average, and a compound carries its elements' errors in proportion.", "The states at the Fermi level are averaged over about 0.1 eV.", "A label such as Mg1 counts that element's sites, in the structure's order.", "The formation energy is relative to hcp Mg, fcc Pd (ferromagnetic in r²SCAN, unlike the real metal; the moments lower that metal by about 10 meV per Pd atom), fcc Pt and fcc Ag.", "Our list of phases has no other structure of this formula, so none was compared."], "structure": {"cell": {"a": 4.497, "c": 22.033}, "sites": [["Mg", "6c", 0, 0, 0.1227], ["Mg", "6c", 0, 0, 0.3727], ["Pd", "3a", 0, 0, 0], ["Pt", "6c", 0, 0, 0.2492], ["Ag", "3b", 0, 0, 0.5]], "relaxed_in": "r²SCAN", "before_relaxation": {"source": "a calculated one from the Alexandria database", "space_group": "R-3m", "cell": {"a": 4.545, "c": 22.165}, "sites": [["Mg", "6c", 0, 0, 0.1225], ["Mg", "6c", 0, 0, 0.3727], ["Pd", "3a", 0, 0, 0], ["Pt", "6c", 0, 0, 0.2491], ["Ag", "3b", 0, 0, 0.5]]}}, "values": {"formation_energy_eV_per_atom": -0.699, "energy_above_hull_meV_per_atom": 7, "cohesive_energy_eV_per_atom": 3.85, "band_gap_eV": 0.0, "states_at_fermi_level_per_eV_per_atom": 0.31, "unenhanced_sommerfeld_coefficient_mJ_per_K2_per_mol_of_atoms": 0.73, "density_g_per_cm3": 9.06, "volume_Å3_per_atom": 16.08, "magnetic_order": "none", "formation_energy_with_spin_orbit_eV_per_atom": -0.673, "band_gap_with_spin_orbit_eV": 0.0, "states_at_fermi_level_with_spin_orbit_per_eV_per_atom": 0.32, "dimensions_of_bonding": 3, "is_polar": false, "nearest_neighbours_Å": {"Mg–Pd": 2.7, "Mg–Pt": 2.72, "Mg–Ag": 2.77}, "neighbours": {"Mg1": "1 Pd at 2.70 Å, 4 Pt (3 at 2.73 and 1 at 2.79 Å), 3 Ag at 2.77 Å and 6 Mg (3 at 3.18 and 3 at 3.24 Å)", "Mg2": "4 Pt (1 at 2.72 and 3 at 2.78 Å), 3 Pd at 2.74 Å, 1 Ag at 2.80 Å and 6 Mg (3 at 3.12 and 3 at 3.18 Å)", "Pd": "8 Mg (2 at 2.70 and 6 at 2.74 Å) and 6 Pt at 3.19 Å", "Pt": "8 Mg at 2.72 to 2.79 Å, 3 Ag at 3.17 Å and 3 Pd at 3.19 Å", "Ag": "8 Mg (6 at 2.77 and 2 at 2.80 Å) and 6 Pt at 3.17 Å"}, "lowest_mixture_of_other_formulas": [{"formula": "Mg2PtAg", "space_group": "Fm-3m", "share_of_atoms": 0.5, "formation_energy_eV_per_atom": -0.583, "structure_is_from": "the Materials Project"}, {"formula": "Mg2PdPt", "space_group": "I4/mmm", "share_of_atoms": 0.5, "formation_energy_eV_per_atom": -0.829, "structure_is_from": "OQMD"}], "energy_above_that_mixture_meV_per_atom": 7}, "notes_on_the_results": {"notes": ["The relaxed crystal is itself among the listed phases, one from Alexandria.", "No lower state came from starting with parallel spins."]}, "run_times": {"relaxation_and_ground_state": ["The learned potential PET-MAD, first guess at the structure, which DFT may not use (8 atoms): 11 s on 4 vCPUs (AMD EPYC).", "Our DFT code, r²SCAN single point, 5 runs (8 atoms): from 6 s (256 k-points, light settings) to 15 s (864 k-points) on 4 vCPUs (AMD EPYC), summing to 50 s.", "Our DFT code, r²SCAN relaxation (8 atoms, 338 k-points, 4 steps): 17 s on 4 vCPUs (AMD EPYC).", "Our DFT code, r²SCAN single point with band energies (8 atoms, 392 k-points, bands at 180 k-points): 8 s on 16 vCPUs (AMD EPYC).", "Our DFT code, r²SCAN single point with density of states (8 atoms, 196 k-points, 1,568-point k-mesh for the density of states): 14 s on 4 vCPUs (AMD EPYC).", "Our DFT code, r²SCAN+SOC single point with density of states (8 atoms, 196 k-points, 1,568-point k-mesh for the density of states): 18 s on 16 vCPUs (AMD EPYC).", "Together these used 13 vCPU-minutes."]}}